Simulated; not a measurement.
{"formula": "Rb2S5", "space_group": "P2_12_12_1", "property": "Bader charges", "method": {"name": "r²SCAN+rVV10, with Bader's analysis of the density", "program": "our DFT code", "known_error": "In our tests on over 100 crystals, our DFT code's and VASP's mean charges of an element differed by 0.01 e in the median, and by about 0.3 e at most, in perchlorates, where our DFT code's match a calculation with all the electrons."}, "notes": ["Sites are numbered by element in the order of the structure's list, and are given only where an element's atoms differ by 0.05 e or more.", "A Bader charge is not an oxidation state: in a salt it's usually smaller, and in an alloy it also counts how the atoms share the space.", "Our own script averages the atoms' charges, and gives any maximum of the density on a bond between two like atoms of a non-metal or metalloid to those atoms.", "The remaining notes are on the crystal's structure and ground state.", "The gap in r²SCAN+rVV10 is typically 20 to 30% too narrow, by our tests."], "caution": "The crystal's structure or ground state is in some doubt; see the notes after the results.", "values": {"mean_charges_e": {"Rb": 0.82, "S": -0.33}, "charges_of_unlike_sites_e": {"S1": -0.58, "S2": -0.09, "S3": -0.17, "S4": -0.61, "S5": -0.2}, "mean_basin_volumes_Å3": {"Rb": 26.8, "S": 28.1}}, "structure": {"cell": {"a": 6.55, "b": 6.832, "c": 17.377}, "sites": [["Rb", "4a", 0.0782, 0.2528, 0.1609], ["Rb", "4a", 0.1113, 0.419, 0.5151], ["S", "4a", 0.0499, 0.7564, 0.1574], ["S", "4a", 0.0584, 0.6123, 0.8043], ["S", "4a", 0.071, 0.3705, 0.8771], ["S", "4a", 0.0883, 0.9211, 0.5233], ["S", "4a", 0.2499, 0.8287, 0.8487]], "relaxed_in": "r²SCAN+rVV10", "starting_structure": "a calculated one from the Materials Project"}, "ground_state": {"method": "r²SCAN+rVV10", "program": "our DFT code", "energy_above_hull_meV_per_atom": 0, "magnetic_order": "none"}, "notes_on_the_results": {"notes": ["The remaining notes are on the crystal's structure and ground state.", "The crystal's relaxation moved far from the starting structure.", "Learned potentials relaxed some other structures of this formula and put them higher, and DFT didn't calculate them, so one may still be lower."]}, "run_times": {"this_property": ["Our DFT code, r²SCAN+rVV10 single point with Bader charges (28 atoms, 60 k-points): 34 s on 16 vCPUs (AMD EPYC)."]}}